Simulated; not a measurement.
{"property": "XPS core-level shifts at a defect", "host": "zinc-blende GaAs", "formula": "GaAs", "space_group": "F-43m", "defect": "a vacancy of As", "symbol": "v_As(-1)", "charge": -1, "series": ["Core-level shifts of the host's atoms around native defects in zinc-blende GaAs"], "method": "Every value is calculated by DFT, and not measured, in the plane-wave PAW program VASP 6.6.1. The cell has 216 sites, on a lattice from r²SCAN in our DFT code, with one mean-value k-point, a cutoff of 410 eV, a finer grid for the density than usual and the PAW files As_GW and Ga_GW. The Ga that gets a hole has Ga_d_GW instead, whose d shell is in the valence, both with the hole and without, but not in the relaxation or the table of atoms. The start is the lowest state of this charge in an earlier search of many sites, shapes and spins, in r²SCAN and HSE06. Its relaxation is in the meta-GGA r²SCAN, as a closed shell. That state's bonds, charges and core levels are used to choose at most three atoms, within 5.5 Å of the defect. On that structure, r²SCAN, the screened hybrid HSE06 and the GGA PBEsol give each one's binding energy as the difference of two total energies (ΔSCF), without and with a whole core hole. Its electron leaves the cell, the valence electrons relax, and the atoms and the other core electrons are held. The hole has no spin, and there is no spin–orbit coupling. Such an energy holds a constant of the PAW file, so only its shift is given, from a reference in the same supercell. Our own code aligns each cell with the perfect one by its far atoms' core levels, and takes out the potential of a charged defect's images, as Kumagai and Oba's point charges (Phys. Rev. B 89, 195205) in the crystal's calculated static permittivity. Bader charges are from critic2, with the smooth valence density summed in the whole density's basins, so they can differ from all-electron ones. The warm-ups start from neutral atoms' density, which in a charged cell draws a harmless warning from VASP's mixer (BRMIX).", "definitions": "A positive shift is to a higher binding energy. It's that between two peaks of one sample, with one Fermi level, in the limit of few defects. A defect that moves the Fermi level also moves all the peaks together, which isn't counted. A charged defect's own potential is counted, with no screening by free carriers or by a nearby defect of the other sign. The initial-state part is from the Kohn–Sham core level in the ground state, and the screening part is the rest, which is negative where the electrons screen the hole better than at the reference. The final state is the one that an SCF with a closed shell reached, and there are no satellites, widths or intensities. Few atoms lie beside a dilute defect, so a shift doesn't show that its peak could be seen. A small v is a vacancy.", "lab_check": "This method missed its lab check, whose mark was a mean miss of 25%. On 36 shifts of a host's atom with one or two known bonds changed, r²SCAN's mean miss was 0.63 eV, or 56% of the measured shifts' mean size (59% in HSE06 and 52% in PBEsol). Of the 34 that were measured at 0.3 eV or more, it gave 33 the right sign and 1 almost no shift, but it gave the smaller shift of Si–H in silicon the wrong sign. All are lines of O, C, Si, Ge or As, so no metal's line was checked, and none was measured at a lone defect in a bulk crystal. They are of the same bond at a surface, at an interface or in a film, where its strain, screening and charge differ. Our shift was too large in 13 of the 14 where our defect was charged (mostly O–H), and too small in 15 of the 22 where it was neutral. On 6 shifts between two forms of a guest, mostly in heavily doped or implanted samples, r²SCAN's mean miss was 2.55 eV (89%), with every sign right. Most of that miss is from two shifts in SiO₂ between forms of opposite charge, which it made about 2.5 times too large.", "known_error": "In our tests in r²SCAN, a cell about twice as large moved 35 shifts at 16 charged defects by a mean 0.02 eV (1.5% of their mean size) and at most 0.08, and 12 shifts at 6 neutral ones by a mean 0.04 eV (6%) and at most 0.15, at a deep defect in silicon. A cutoff of 600 eV with harder PAW files for the light elements moved 20 shifts by a mean 0.01 eV (0.7%). Like atoms' core levels in the perfect cells differ by up to 0.04 eV, and mostly by under 0.01, so a shift of under 0.1 eV means little. Searching 61 defects again, with three times the random moves, found a lower state at 7 of their 183 stable charges (4%).", "notes": ["Any electrons in the empty site are counted in its neighbours' Bader charges, and can be shared out unevenly among like atoms, so only their sum is reliable.", "With one k-point, atoms that should be alike beside a deep defect in silicon can differ in their places and shifts, and the most shifted of them is the one given. This host's narrow gap probably gives it the same error.", "This PAW file for As freezes the shallow 3d shell that holds the hole, which can put its shifts off, above all beside O or F. "], "lines": [{"line": "Ga 2p", "atom": "Ga4", "which": "the Ga whose bonds the defect changes most, or one of several such, which is on or near a site of its own, 2.1 Å from the nearest part of the defect", "neighbours_in_r²SCAN": "3 As at 2.49 to 2.70 Å and 1 Ga at 2.78 Å", "Bader_charge_in_r²SCAN_e": 0.46, "against": "the line of Ga in the perfect crystal", "shift_eV": {"r²SCAN": -0.48, "HSE06": -0.43, "PBEsol": -0.48}, "agreement_between_methods": "The three methods agree on the sign. They span 0.05 eV, or 11% of their mean size.", "parts_in_r²SCAN_eV": {"initial_state": -0.33, "screening": -0.15}, "alignment_and_images_included_in_r²SCAN_eV": -0.22, "reference_sites_in_r²SCAN": [{"neighbours": "4 As at 2.45 Å", "Bader_charge_e": 0.67}]}, {"line": "As 3d", "atom": "As16", "which": "of the As at and around the defect, the one with the largest initial-state shift, which is on or near a site of its own, 4.0 Å from the nearest part of the defect", "neighbours_in_r²SCAN": "4 Ga at 2.44 to 2.49 Å", "Bader_charge_in_r²SCAN_e": -0.67, "against": "the line of As in the perfect crystal", "shift_eV": {"r²SCAN": -0.39, "HSE06": -0.39, "PBEsol": -0.37}, "agreement_between_methods": "The three methods agree on the sign. They span 0.02 eV, or 5% of their mean size.", "parts_in_r²SCAN_eV": {"initial_state": -0.33, "screening": -0.06}, "alignment_and_images_included_in_r²SCAN_eV": -0.21, "reference_sites_in_r²SCAN": [{"neighbours": "4 Ga at 2.45 Å", "Bader_charge_e": -0.67}]}, {"line": "Ga 2p", "atom": "Ga17", "which": "of the Ga at and around the defect, the one with the largest initial-state shift, which is on or near a site of its own, 4.8 Å from the nearest part of the defect", "neighbours_in_r²SCAN": "4 As at 2.44 to 2.47 Å", "Bader_charge_in_r²SCAN_e": 0.65, "against": "the line of Ga in the perfect crystal", "shift_eV": {"r²SCAN": -0.31, "HSE06": -0.32, "PBEsol": -0.3}, "agreement_between_methods": "The three methods agree on the sign. They span 0.02 eV, or 6% of their mean size.", "parts_in_r²SCAN_eV": {"initial_state": -0.29, "screening": -0.02}, "alignment_and_images_included_in_r²SCAN_eV": -0.21, "reference_sites_in_r²SCAN": [{"neighbours": "4 As at 2.45 Å", "Bader_charge_e": 0.67}]}], "structure_in_r²SCAN": {"shape": "A 4-fold site of As is empty. Of the host's other atoms, these have drawn together: Ga–Ga from 4.01 to 2.78 Å and Ga–Ga from 4.01 to 2.80 Å.", "largest_force_eV_per_Å": 0.02, "triplet_above_the_closed_shell_at_this_structure_and_k_point_eV": 1.0, "primitive_cell_Å": ["2.8340 -2.8341 0.0000", "-2.8340 0.0000 -2.8340", "2.8340 2.8341 0.0000"], "supercell_matrix": [[3, 6, 3], [3, 0, 3], [3, 0, -3]], "nearest_image_Å": 17}, "run_times": ["r²SCAN relaxation in VASP, with core levels and a triplet's single point (215 atoms): 1,666 s on 16 vCPUs (AMD EPYC).", "r²SCAN relaxation of the perfect cell in VASP, with core levels (216 atoms): 655 s on 16 vCPUs (AMD EPYC).", "r²SCAN single point in VASP, and its Bader charges in critic2, 2 runs (215 to 216 atoms): 976 to 1,059 s each on 16 vCPUs (AMD EPYC).", "r²SCAN single points without a core hole and with each, in VASP, from a semilocal warm-up, 5 runs (215 to 216 atoms): 571 to 1,392 s each on 16 vCPUs (AMD EPYC).", "HSE06 single point without a core hole, in VASP, from a semilocal warm-up, 5 runs (215 to 216 atoms): 1,531 to 2,948 s each on 16 vCPUs (AMD EPYC).", "HSE06 single point with a core hole, in VASP, from a semilocal warm-up, 5 runs (215 to 216 atoms): 1,613 to 2,601 s each on 16 vCPUs (AMD EPYC, Intel Xeon).", "PBEsol single points without a core hole and with each, in VASP, from a semilocal warm-up, 5 runs (215 to 216 atoms): 423 to 630 s each on 16 vCPUs (AMD EPYC).", "PBEsol single point without a core hole, in VASP, from a semilocal warm-up (216 atoms): 140 s on 16 vCPUs (Intel Xeon)."]}